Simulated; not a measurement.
{"formula": "NiS", "space_group": "R3m", "property": "relaxed structure and ground state", "method": {"name": "r²SCAN+rVV10", "program": "dft", "in_general": "The crystal is relaxed with density functional theory in a plane-wave PAW code, using r²SCAN+rVV10, with spin. That is r²SCAN, a meta-GGA functional, with the nonlocal rVV10 term for dispersion forces. DFT starts from a learned potential's guess (PET-MAD or PET-OMat) where that lies near the starting structure, and from the starting structure too where the guess goes far. A few collinear magnetic orders are tried wherever a moment survives, and the relaxation keeps the starting symmetry unless such an order lowers it. All this is at 0 K, for perfectly ordered crystals, without zero-point energy, spin–orbit coupling or a Hubbard U.", "caveats": ["In our tests, without rVV10, r²SCAN made most magnetic metals' net moments too large, a few by over half. A weak moment can be several times too large, and even a large one may not be real.", "The ground state's runs didn't search the filling of the open d or f shell, so a state of lower energy, perhaps with a gap, may have been missed."]}, "notes": ["In our tests, without rVV10, r²SCAN made most magnetic metals' net moments too large, a few by over half. A weak moment can be several times too large, and even a large one may not be real."], "structure": {"cell": {"a": 9.465, "c": 3.12}, "sites": [["Ni", "9b", 0.0876, 0.9124, 0], ["S", "9b", 0.2212, 0.7788, 0.1449]], "relaxed_in": "r²SCAN+rVV10", "starting_structure": "a measured one from the Crystallography Open Database", "before_relaxation": {"space_group": "R3m", "cell": {"a": 9.607, "c": 3.143}, "sites": [["Ni", "9b", 0.0877, 0.9123, 0], ["S", "9b", 0.2211, 0.7789, 0.1421]]}}, "values": {"volume_Å3_per_atom": 13.45, "density_g_per_cm3": 5.6, "formation_energy_eV_per_atom": -0.476, "cohesive_energy_eV_per_atom": 4.47, "band_gap_eV": 0.0, "magnetic_order": "antiferromagnetic", "net_spin_moment_μB_per_formula_unit": 0.0, "largest_atomic_spin_moment_μB": 0.29}, "measured": ["Measured at an unlisted temperature: a = 9.607 Å and c = 3.143 Å (Grice and Ferguson, The Canadian Mineralogist 12, 248, 1974; COD 9004078). The relaxed volume is 3.6% smaller. In the measured cell, the relaxed fractional coordinates put every atom within 0.01 Å of its measured place."], "notes_on_the_results": {"notes": ["Relaxed NiS: space group R3m, 6 atoms in the primitive cell, 13.45 Å³ per atom, 5.60 g/cm³", "Neighbours: Ni has 5 S (3 at 2.24 and 2 at 2.34 Å) and 2 Ni at 2.49 Å. S has 5 Ni (3 at 2.24 and 2 at 2.34 Å).", "Formation energy: −0.476 eV per atom, from ferromagnetic fcc Ni (space group Fm-3m) and orthorhombic S₈ (space group Fddd).", "Cohesive energy: 4.47 eV per atom, from free atoms. The elements' own are Ni 4.91, S 3.08. The calculated values leave out spin–orbit coupling, which lowers the cohesive energy of this crystal by 0.06 eV per atom, to 4.41. That estimate has only the changes in the elements' own cohesive energies.", "Magnetism: undecided, since the lowest states are too close to rank with confidence. The results here are for one of them, which is antiferromagnetic, with no net moment. Spins are parallel out to 2.49 Å, and opposed in all of the Ni–Ni pairs at 3.12 Å and in all at 3.69 Å. The spins form alternating (001) layers, 1.0 Å apart. The moments within atomic spheres, whose radii are about 0.4 of each atom's shortest bond and so grow with it, are Ni ±0.29 μB. DFT often gives a metal weak moments that the real one lacks, so these may not be real.", "This is the lowest state found from seven collinear starts. On the structure relaxed from parallel spins, rougher runs with fewer k-points give the states these energies in meV per Ni, by the share of Ni–Ni pairs that are opposed: this order (all at 3.12 Å and all at 3.69 Å), −1.3; no moments, 0. With the full k-points, and relaxed only where that promised a gain, this state lies 1.0 meV per Ni below the state without moments. Relaxing this order promised next to no gain, so its structure is the one to which the parallel start relaxed.", "Band gap (r²SCAN+rVV10): none, so it is a metal. The density of states at the Fermi level, averaged over about 0.1 eV, is 0.42 per eV per atom."]}, "run_times": {"this_calculation": ["r²SCAN+rVV10 single point, 5 runs: from 5 s (6 atoms, 432 k-points, light settings) to 11 s (6 atoms, 1,280 k-points) on 4 vCPUs (AMD EPYC), summing to 42 s.", "r²SCAN+rVV10 single point, 5 runs (spin-polarised): from 8 s (6 atoms, 432 k-points, light settings) to 17 s (12 atoms, 640 k-points) on 16 vCPUs, summing to 64 s.", "r²SCAN+rVV10 relaxation (6 atoms, 540 k-points, 5 steps): 6 s on 16 vCPUs (Intel Xeon).", "r²SCAN+rVV10 single point with band energies (12 atoms, 640 k-points, bands at 164 k-points, spin-polarised): 44 s on 16 vCPUs (Intel Xeon).", "Together these used 33 vCPU-minutes."]}}